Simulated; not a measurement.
{"fragment": "AlFI2", "formula": "AlFI2", "face": "Al₃Ti(110)", "about": "Part of a network of reactions for the thermal atomic layer deposition of Al3Ti on itself. The slab was cut from the crystal at rev-vdW-DF2's lattice (a = 3.833, c = 8.610 Å), and is 8.1 Å thick, with its lowest 57% of atoms held and Al outermost. In rev-vdW-DF2 it had the lowest surface energy of 23 endings of 9 low-index faces that aren't polar, each in its smallest cell, at chemical potentials midway between those of the film's equilibria with its two neighbouring solids. In rev-vdW-DF2's tests of this slab with Cl, CO and an adatom, a finer k-mesh than the energies' moved an energy of adsorption by up to 0.03 eV (1.9%), a wider cell (where the site was the same) by 0.007 eV (0.5%), and more held layers by 0.07 eV (4.5%), where the percentages are of those energies' mean size.", "method": "Plane-wave PAW DFT. rev-vdW-DF2 made the structures and vibrations, from starts that learned potentials proposed, and r²SCAN+rVV10, optB88-vdW and RPBE are single points on those structures. optB88-vdW is close kin to rev-vdW-DF2, so their agreement shows little, and RPBE has no dispersion, so it binds large fragments too weakly. A star marks what is adsorbed. Each fragment is alone in its cell on a clean face, where a film that grows is crowded and rough. Energies are electronic, with no zero-point energy unless they say so. The slab is Al66Ti18, with its lowest 48 atoms held, in a cell of 1.40 nm² by 25 Å, with a dipole correction. Its k-mesh is 2×2 shifted for structures and 3×3 shifted for energies, which are extrapolated from a Gaussian smearing of 0.2 eV. Each energy had a search for lower electronic states. rev-vdW-DF2's also tested for a magnet, and the other methods have spin only where it found one. Free molecules and solids were relaxed in rev-vdW-DF2 too, in cells and meshes of their own, and each method has one cutoff for them and the slab. Atoms count as bonded within 1.22 times the sum of their covalent radii plus 0.1 Å, and hollows of different stacking aren't told apart. Wavenumbers are with the slab held still, so by the reduced mass the stretch of a bond to one of its atoms is too low, by up to about half where that atom is much the lighter.", "search": "The learned potential PET-MAD relaxed 112 starts, which were made by docking it at random sites. It then tried 64 changes to the lowest. Another learned potential relaxed 144 more starts. DFT relaxed 4 of the proposed structures.", "known_errors": ["Against 9 binding energies of H, O and small molecules on Ru, Rh and Ir, derived from measurements, the mean absolute error was 0.33 eV (29% of the mean size) in rev-vdW-DF2, 0.49 (43%) in r²SCAN+rVV10, 0.33 (29%) in optB88-vdW and 0.29 (25%) in RPBE. In rev-vdW-DF2, all of them were too strong. RPBE's error is mostly that of NH₃ and two alkanes, which it binds too weakly or not at all. In rev-vdW-DF2, 7 differences between them of over 0.2 eV (0.61 on average) were 25% off, and 100% had the right sign. So rev-vdW-DF2 missed our pass mark (0.2 eV and 25%, with differences under 50% off and 85% right in sign). Trends between faces are barely tested. No measured case had a halogen, a precursor or a large ligand, or was on Mo or a compound.", "In all 26 whole reactions that were checked against tabulated enthalpies (of metal halides, carbonyls and RuO₄), all four methods put the way from the gaseous precursor to the film too far uphill, by a mean 1.6 to 1.9 eV a molecule (47% to 57% of the mean size). Their spread doesn't show this error, and how it's shared among the steps is unknown.", "A random 75 early fragments were searched again, about three times as hard and from another seed. In rev-vdW-DF2 that found a state over 0.1 eV lower (3% of a mean formation energy) in 6 of them, by at most 0.8 eV. The larger ones among them had had about 50 to 65 starts on PET-MAD, where later ones have 112."], "first_starts_that_became_something_else_on_PET-MAD": {"AlFI* + I*": 28}, "adsorption_energy_eV": {"reaction": "AlFI2(g) → AlFI2*", "rev-vdW-DF2": -2.4, "r²SCAN+rVV10": -2.55, "optB88-vdW": -2.38, "RPBE": -1.49, "range": "1.06 eV, 48% of their mean size (0.17 eV without RPBE)", "signs": "agree"}, "formation_energy_eV": {"reaction": "Al(solid) + HF(g) + 2 HI(g) → AlFI2* + 1.5 H2(g)", "rev-vdW-DF2": -5.44, "r²SCAN+rVV10": -5.7, "optB88-vdW": -5.69, "RPBE": -4.44, "range": "1.26 eV, 24% of their mean size (0.26 eV without RPBE)", "signs": "agree"}, "desorption": {"about": "Whole, by detailed balance with an ideal gas, assuming that every collision sticks with no barrier, on 15 sites a nm². It may react sooner. The adsorbate's atoms vibrate harmonically on a rigid slab, with imaginary modes and those under 50 cm⁻¹ raised to that, which understates the entropy of what is loosely bound.", "°C": [200, 300, 400], "rev-vdW-DF2_zero_point_change_on_adsorbing_eV": 0.01, "free_energy_of_adsorption_at_10_Pa_eV": {"rev-vdW-DF2": [-1.02, -0.75, -0.48], "r²SCAN+rVV10": [-1.17, -0.9, -0.63], "optB88-vdW": [-1.0, -0.73, -0.46], "RPBE": [-0.11, 0.16, 0.44]}, "log10_rate_constant_per_s": {"rev-vdW-DF2": [-7.2, -3.0, 0.0], "r²SCAN+rVV10": [-8.8, -4.3, -1.1], "optB88-vdW": [-7.0, -2.8, 0.2], "RPBE": [2.5, 5.1, 6.8], "range": [11.3, 9.4, 7.9], "range_without_RPBE": [1.8, 1.5, 1.3]}}, "in_rev-vdW-DF2": {"bonded": "Al to 4 Al and 1 Ti; F to 1 Al; I to 1 Al (×2)", "bonds_to_the_slab_Å": {"Al1–Ti(s)": [2.68], "Al1–Al(s)": [2.76, 2.87, 2.94, 3.07], "F2–Al(s)": [1.89], "I3–Al(s)": [3.01], "I4–Al(s)": [2.88]}, "own_bonds_Å": {"Al1–F2": 1.87, "Al1–I3": 2.68, "Al1–I4": 2.7}, "bader_charge_e": -1.22, "bader_charges_e": {"Al1": 1.14, "F2": -0.97, "I3": -0.68, "I4": -0.7}, "work_function_eV": {"clean": 4.3, "with_it": 4.62}, "d_band_centre_of_the_bonded_atoms_when_clean_eV": 1.23, "largest_move_of_a_slab_atom_Å": 0.13, "wavenumbers_cm-1": "22 30 40 61 72 94 157 172 266 278 319 446", "poses_and_their_eV_above_it_on_the_structures_mesh": [["Al to 4 Al and 1 Ti; F to 1 Al; I to 1 Al (×2)", 0.0], ["Al to 4 Al and 1 Ti; I to 1 Al (×2)", 0.23]], "structure_Å": "Al1 0.00 0.00 1.39; F2 1.21 1.34 1.85; I3 -1.94 1.13 2.86; I4 1.01 -1.98 2.92; Ti(s) -0.13 -0.14 -1.28; Al(s) 1.31 2.06 0.10; Al(s) -1.50 -2.26 -0.05; Al(s) -1.52 2.01 0.02; Al(s) 1.27 -2.31 0.07"}, "run_times": ["a search for a fragment's poses with the learned potential PET-MAD (88 atoms): 381 s on 16 vCPUs (Intel Xeon).", "relaxations with a learned potential, and not DFT (88 atoms): 16 s on one shared H100.", "rev-vdW-DF2 relaxation of a slab, 5 runs (84 to 88 atoms): 22 to 64 s each on 16 vCPUs (AMD EPYC).", "rev-vdW-DF2 single point on a slab, with a search for lower electronic states, 3 runs (84 to 88 atoms): 16 to 228 s each on 16 vCPUs (AMD EPYC).", "r²SCAN+rVV10 single point on a slab, with a search for lower electronic states, 2 runs (84 to 88 atoms): 87 to 108 s each on 16 vCPUs (AMD EPYC).", "optB88-vdW single point on a slab, with a search for lower electronic states, 2 runs (84 to 88 atoms): 23 to 47 s each on 16 vCPUs (AMD EPYC, Intel Xeon).", "RPBE single point on a slab, with a search for lower electronic states, 2 runs (84 to 88 atoms): 21 to 42 s each on 16 vCPUs (AMD EPYC, Intel Xeon).", "rev-vdW-DF2 force constants of an adsorbate by finite differences in the DFT code (88 atoms): 335 s on 16 vCPUs (Intel Xeon)."]}